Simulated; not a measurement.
{"material": "amorphous Zn₆₅In₁₄Ge₁₃Si₈ oxide", "family": "amorphous oxide semiconductors", "design": {"base": "Zn", "second": "Ge", "second_percent": 13, "third": "Si", "third_percent": 8, "fourth": "In", "fourth_percent": 14}, "nominal_atomic_percent": {"Ge": 5.7, "In": 6.14, "O": 56.14, "Si": 3.51, "Zn": 28.51}, "method": "One cell of this glass, which learned potentials quenched from the melt and DFT then relaxed. One cell's values scatter about the glass's. Springs kept the hot anions from pairing. So fast a quench leaves more disorder than a real glass has, and the composition may really crystallise or unmix. VASP then calculated the cells in r²SCAN+rVV10 at one k-point, without spin. A cell counts as relaxed if no force is over 0.15 eV/Å. A learned potential proposes how the ions follow a strain or a field, and directions in which it slides are pinned. That can leave one cell's modulus a fifth too high. The moduli are Voigt's averages, an upper bound. Neighbours are counted within 1.32 times the cation's usual distance to its three nearest anions, and their means are over the cations. The mean bond length averages each kind of bond's median. The formation energy is from the elements' crystals and molecules, whose runs had their own cutoff and k-meshes, with no correction. The electrons' responses are plain r²SCAN's. ε∞ is from our DFT code, by perturbation theory on a 3×3×3 mesh, with the cells as VASP had relaxed them. The ions' part of κ is VASP's, with Born charges from a finite field at one k-point. The spectrum is VASP's, of independent electrons on a 3×3×3 mesh, with the empty bands raised by HSE06's shift. Tauc's line is fitted where α is 30,000 to 200,000 per cm, and no gap is given where it ends well below the cells' lowest transitions. The index is at 633 nm, from our DFT code's ε∞, with that spectrum's dispersion.", "check_against_measurements": {"summary": "Against measurements on dense films and bulk glasses of oxides and oxynitrides, this method's mean error, and its root-mean-square error in a change, were: density 1% low and 5% (45 cases); Young's modulus 18% low and 21% (29 cases); index 1% high and 3% (34 cases); dielectric constant κ 3% low and 37% (76 cases); Tauc gap 13% low and 23% (31 cases, and 1 with no value). Over amorphous materials of all sorts, they were 1% high and 2% for 50 bond lengths, and 1% high and 13% for 53 coordination numbers. No formation energy or thermal conductivity was compared. Those cases had ε∞ from VASP's finite field at one k-point, so the index and κ with our DFT code's ε∞ haven't been compared with measurements.", "properties": {"density": {"bar": "met", "least_change_taken_as_resolved": "12%"}, "Young's modulus": {"bar": "missed, with an error in a change of 21% (23% among films), against a bar of 11% and 64% for predicting no change", "least_change_taken_as_resolved": "26%"}, "refractive index": {"bar": "missed, with an error in a change of 4.1% among films, against a bar of 3.5% and 19% for predicting no change", "least_change_taken_as_resolved": "7%"}, "dielectric constant κ": {"bar": "missed, with an error in a change of 37% (45% among films), against a bar of 15% and 90% for predicting no change", "least_change_taken_as_resolved": "57%"}, "mean bond length": {"bar": "missed, with an error in a change of 2.7% among films, against a bar of 2% and 22% for predicting no change", "least_change_taken_as_resolved": "4%"}, "mean coordination number": {"bar": "missed, with an error in a change of 13% (15% among films), against a bar of 10% and 69% for predicting no change", "least_change_taken_as_resolved": "17%"}}}, "atoms_in_the_cell": {"Ge": 6, "In": 6, "O": 55, "Si": 3, "Zn": 28}, "density_g_per_cm3": 5.337, "youngs_modulus_gpa": 91.63, "mean_coordination": 4.395, "mean_bond_length_angstrom": 1.963, "formation_energy_ev_per_atom": -1.764, "static_dielectric_constant": 11.536, "refractive_index": 2.002, "bulk_modulus_gpa": 94.048, "shear_modulus_gpa": 34.251, "electronic_dielectric_constant": 3.824, "hse06_gap_between_levels_at_gamma_ev": 2.466, "failures": [], "structure_from_the_learned_potential": {"cubic_cell_side_angstrom": 10.738, "positions_angstrom": {"Ge": [[7.449, 4.411, 3.518], [1.408, 6.956, 8.524], [10.077, 0.273, 3.698], [6.695, 6.307, 1.33], [6.462, 6.209, 8.148], [7.012, 2.146, 5.777]], "In": [[9.125, 3.881, 7.528], [10.707, 8.417, 5.856], [8.49, 10.535, 6.819], [3.643, 7.185, 6.018], [9.536, 6.58, 0.19], [10.223, 3.061, 1.994]], "O": [[2.436, 4.235, 10.272], [8.0, 5.576, 7.76], [0.022, 6.066, 9.103], [10.492, 4.698, 6.099], [8.862, 10.174, 2.666], [6.075, 8.503, 4.079], [0.723, 10.407, 2.723], [8.375, 5.481, 4.629], [10.081, 0.311, 8.159], [9.995, 4.47, 0.38], [0.769, 8.468, 7.818], [9.724, 1.323, 0.687], [6.566, 3.291, 4.512], [0.27, 3.046, 8.245], [1.682, 2.147, 5.713], [5.222, 7.2, 1.096], [4.122, 3.591, 1.518], [6.955, 0.428, 5.371], [9.291, 8.688, 10.357], [8.638, 2.146, 6.392], [6.7, 9.827, 1.001], [2.421, 5.353, 2.023], [2.192, 6.203, 7.145], [3.311, 8.847, 2.126], [3.594, 0.64, 0.751], [3.353, 3.74, 7.321], [3.816, 6.338, 4.201], [2.114, 8.836, 5.335], [2.428, 0.523, 8.073], [0.295, 7.535, 1.436], [7.067, 10.626, 8.488], [9.832, 1.944, 3.69], [1.539, 2.831, 1.563], [6.56, 7.844, 8.813], [7.45, 5.588, 10.67], [2.922, 0.887, 3.606], [6.776, 2.014, 0.448], [8.075, 7.219, 1.912], [2.49, 7.218, 9.864], [4.552, 9.0, 6.634], [5.084, 5.67, 9.102], [3.805, 3.286, 4.604], [8.282, 2.857, 9.143], [4.333, 9.307, 9.787], [5.696, 6.211, 6.441], [10.243, 10.428, 5.36], [10.718, 6.868, 4.535], [8.186, 3.699, 2.173], [4.044, 0.865, 5.844], [4.73, 2.274, 9.36], [8.553, 8.474, 6.211], [6.146, 5.38, 2.802], [10.621, 4.679, 3.376], [5.945, 2.74, 7.011], [1.185, 9.872, 10.68]], "Si": [[10.058, 5.384, 4.7], [2.597, 4.009, 1.132], [3.074, 1.852, 4.893]], "Zn": [[4.75, 9.801, 0.957], [0.588, 4.249, 9.745], [2.371, 9.69, 3.617], [7.152, 7.376, 5.457], [7.924, 0.713, 1.224], [7.479, 9.215, 10.006], [10.677, 9.544, 9.232], [2.016, 8.227, 0.74], [4.036, 4.663, 3.233], [2.058, 0.995, 1.835], [2.808, 10.623, 9.849], [5.405, 10.056, 5.193], [4.456, 7.325, 9.98], [9.765, 1.658, 9.565], [7.9, 3.673, 0.16], [5.495, 9.455, 8.259], [4.545, 7.591, 2.97], [7.381, 8.907, 2.657], [4.836, 4.172, 6.115], [1.544, 4.009, 6.716], [0.776, 1.321, 7.238], [2.816, 10.047, 6.673], [10.337, 9.503, 1.243], [4.881, 2.068, 0.609], [3.944, 1.836, 7.643], [6.611, 1.805, 9.066], [4.001, 4.095, 9.134], [0.883, 6.242, 2.698]]}}, "structure_relaxed_by_dft": {"cubic_cell_side_angstrom": 10.684, "positions_angstrom": {"Ge": [[7.406, 4.408, 3.507], [1.386, 6.906, 8.479], [10.015, 0.293, 3.716], [6.651, 6.277, 1.308], [6.445, 6.172, 8.12], [6.985, 2.124, 5.75]], "In": [[9.097, 3.861, 7.488], [10.654, 8.378, 5.838], [8.443, 10.472, 6.792], [3.624, 7.136, 5.999], [9.494, 6.552, 0.194], [10.177, 3.051, 1.998]], "O": [[2.419, 4.202, 10.197], [7.98, 5.554, 7.692], [10.672, 6.025, 9.047], [10.453, 4.692, 6.07], [8.796, 10.13, 2.695], [6.017, 8.446, 4.065], [0.704, 10.358, 2.739], [8.331, 5.482, 4.613], [10.019, 0.303, 8.125], [9.936, 4.443, 0.383], [0.779, 8.438, 7.788], [9.702, 1.299, 0.706], [6.516, 3.307, 4.521], [0.28, 3.011, 8.192], [1.662, 2.124, 5.644], [5.176, 7.166, 1.078], [4.127, 3.598, 1.484], [6.925, 0.41, 5.325], [9.248, 8.653, 10.315], [8.618, 2.132, 6.351], [6.667, 9.771, 1.008], [2.42, 5.356, 1.982], [2.166, 6.146, 7.101], [3.287, 8.799, 2.122], [3.582, 0.633, 0.752], [3.348, 3.712, 7.262], [3.76, 6.282, 4.19], [2.101, 8.767, 5.311], [2.395, 0.531, 8.017], [0.285, 7.513, 1.435], [7.035, 10.58, 8.445], [9.75, 1.965, 3.704], [1.542, 2.82, 1.563], [6.532, 7.813, 8.768], [7.407, 5.569, 10.583], [2.93, 0.868, 3.55], [6.756, 2.005, 0.454], [8.042, 7.163, 1.913], [2.464, 7.17, 9.822], [4.515, 8.942, 6.613], [5.054, 5.631, 9.056], [3.797, 3.266, 4.564], [8.251, 2.844, 9.092], [4.3, 9.262, 9.728], [5.666, 6.167, 6.406], [10.215, 10.4, 5.377], [10.677, 6.856, 4.494], [8.137, 3.682, 2.167], [4.029, 0.843, 5.798], [4.696, 2.232, 9.314], [8.51, 8.423, 6.177], [6.094, 5.365, 2.791], [10.581, 4.661, 3.355], [5.93, 2.707, 7.004], [1.19, 9.866, 10.66]], "Si": [[10.015, 5.373, 4.673], [2.592, 3.999, 1.113], [3.064, 1.833, 4.837]], "Zn": [[4.726, 9.739, 0.959], [0.573, 4.206, 9.694], [2.359, 9.642, 3.609], [7.108, 7.324, 5.433], [7.888, 0.705, 1.244], [7.439, 9.175, 9.958], [10.642, 9.511, 9.206], [2.004, 8.196, 0.737], [4.032, 4.634, 3.205], [2.009, 0.955, 1.785], [2.806, 10.607, 9.787], [5.348, 10.009, 5.151], [4.421, 7.291, 9.912], [9.735, 1.65, 9.53], [7.868, 3.66, 0.152], [5.467, 9.428, 8.211], [4.498, 7.528, 2.958], [7.342, 8.85, 2.666], [4.841, 4.161, 6.074], [1.548, 3.99, 6.661], [0.743, 1.295, 7.152], [2.784, 9.98, 6.65], [10.266, 9.471, 1.254], [4.868, 2.047, 0.62], [3.929, 1.814, 7.588], [6.582, 1.805, 9.014], [3.986, 4.055, 9.08], [0.915, 6.245, 2.707]]}}, "run_times": ["r²SCAN response to a field in our DFT code, 4 runs (98 atoms): 25 to 29 s each on one H100."]}